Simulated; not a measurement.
{"formula": "NaYPuBr6", "space_group": "P-31c", "property": "refractive index and optical absorption", "method": {"name": "r²SCAN+rVV10 by independent particles, moved to HSE06's gap, without excitons, local fields, phonons or spin–orbit coupling", "program": "dft", "known_error": "In our test on PbTe, whose gap spin–orbit coupling nearly closes, this method falsely made it a solar cell of 28% efficiency."}, "notes": ["Spin–orbit coupling, which is left out, splits a partly filled f shell, and may change the gap and this spectrum markedly.", "The onsets share the error of HSE06's gap. We have no test on such magnets, and in our tests on four magnetic dioxides of actinides HSE06 missed the measured gap by 0.3 eV on average.", "The remaining notes are on the crystal's structure and ground state.", "A partly filled 5f shell has several states in r²SCAN, and a calculation can end in one that is up to 0.1 eV per atom above the lowest, with another gap and another ranking of the magnetic orders.", "r²SCAN puts the filled 5f levels of plutonium too high and the empty ones too low, so the real gap may be much wider than r²SCAN's, as it was by 1.5 to 2 eV in our tests of three dioxides.", "The ground state's two gaps alone don't show whether spin–orbit coupling has inverted the bands.", "With spin–orbit coupling a gap in r²SCAN+rVV10 is usually too narrow, unless the bands are inverted, so it needn't be nearer the real one than the gap without.", "r²SCAN+rVV10 can choose the wrong magnetic order, or give one to a crystal that really has none."], "caution": "Some of these results are doubtful; see the notes after them.", "structure": {"cell": {"a": 7.294, "c": 12.767}, "sites": [["Na", "2b", 0, 0, 0], ["Y", "2c", "1/3", "2/3", 0.25], ["Pu", "2d", "2/3", "1/3", 0.25], ["Br", "12i", 0.0188, 0.3522, 0.1238]], "relaxed_in": "r²SCAN+rVV10", "starting_structure": "a calculated one from the Alexandria database"}, "values": {"refractive_index_at_long_wavelengths": 2.04, "electronic_permittivity": 4.15, "refractive_index_at_589_nm": 1.74, "refractive_index_at_589_nm_by_polarisation": {"across c": 1.73, "along c": 1.79}, "birefringence_at_long_wavelengths": 0.266, "birefringence_at_589_nm": 0.063, "abbe_number": null, "onset_of_direct_absorption_at_1_per_μm_eV": 1.5, "onset_above_band_gap_eV": 0.07, "onset_of_direct_absorption_at_10_per_μm_eV": 1.65, "direct_absorption_at_589_nm_per_μm": 6.7, "efficiency_of_an_ideal_solar_cell_0.5_μm_thick_by_direct_absorption_percent": 30.0}, "ground_state": {"method": "r²SCAN+rVV10", "program": "dft", "energy_above_hull_meV_per_atom": 22, "magnetic_order": "ferromagnetic", "kind_of_order_is_decided_in_this_method": false}, "notes_on_the_results": {"notes": ["Spin–orbit coupling takes much of r²SCAN+rVV10's gap, so this spectrum, which lacks it, may be far from the real one.", "Every transition is moved up by 1.02 eV, which makes the least direct gap 1.46 eV, as in HSE06. The band gap in HSE06 is 1.44 eV, and without phonons nothing is absorbed between the two.", "The transition across r²SCAN+rVV10's least direct gap, at M, is forbidden or nearly so: its Kane energy 2|p|²/m is under 0.01 eV. No transition at that point up to 3.0 eV higher has a mean Kane energy of 1 eV.", "The polarisations' onsets lie close together: their spread, from where one reaches 1 per μm to where all do, is 0.01 eV.", "Up to 8 eV, the mean ε₂, smoothed by 0.1 eV, has peaks of 2.8 at 1.9 eV, 0.57 at 3.0 eV and 4.3 at 6.6 eV.", "Light of 589 nm lies above the direct gap, so the index there is the real part of a complex one, which we haven't tested and which can change fast with the wavelength. The mean index doesn't rise from 656 nm to 486, where it is 2.12 and 1.74, so it has no Abbe number.", "Sunlight (AM1.5G) offers 31.4 mA/cm² above the band gap of 1.44 eV, of which a film 500 nm thick on a mirror, with no reflection at its front, absorbs 28.7. With only the radiative loss of a perfect absorber with that gap, a film's efficiency would be 30.0%. That is as uncertain as the absorption near the edge.", "The shift exceeds the gap that it corrects, so the strength of the absorption near the edge is uncertain. Where that absorption is strong, the index is uncertain too, even at long wavelengths. In a magnet one shift for all transitions is crude, and those within an ion's own shell, which colour many such crystals, are missing. With Pu, spin–orbit coupling could lower the edge by anything from almost nothing to about 1.2 eV, and no value from this spectrum is corrected for that. If p, d or f levels of Pu form a band edge, spin–orbit coupling mixes them, which can brighten a weak or forbidden transition, though not one that parity forbids. r²SCAN+rVV10 misplaces the f levels of Pu, so the transitions from or to them are unreliable.", "The remaining notes are on the crystal's structure and ground state.", "The ground state's moments on plutonium are the spins alone, without the orbital moments that spin–orbit coupling brings. The real moments on plutonium, and their order, may be quite different, or they may vanish.", "The magnetic order is undecided, since the lowest states are too close to rank with confidence."]}, "run_times": {"this_property": ["HSE06 single point with band energies (18 atoms, 18 k-points, bands at 2 k-points, spin-polarised): 5.0 min on 16 vCPUs (Intel Xeon).", "HSE06 single point with band energies (18 atoms, 18 k-points, bands at 2 k-points, spin-polarised): 2.7 min on 32 vCPUs (Intel Xeon).", "PBEsol+U single point, 2 runs (18 atoms, 2×2×2 k-mesh, spin-polarised): 16 to 30 s each on 4 vCPUs (Intel Xeon).", "PBEsol+U search for the lowest filling of the orbitals (18 atoms, 2×2×2 k-mesh, spin-polarised, light settings): 84 s on 4 vCPUs (Intel Xeon).", "r²SCAN+rVV10 single point with independent-particle optics, 2 runs (18 atoms, 100 k-points, spin-polarised): 72 s (1 k-point for the optics, 58 empty bands) and 22 min (136 empty bands, k·p interpolation between the k-points) on 16 vCPUs (Intel Xeon).", "Together these used 9.0 vCPU-hours."]}}